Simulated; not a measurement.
{"formula": "Cs2Rb2BeAs2", "space_group": "R-3m", "property": "band gap", "method": {"name": "HSE06, without phonons or spin–orbit coupling, but for the values that name the coupling", "program": "dft", "known_error": "In our tests on 150 semiconductors to which it gave 1 to 4 eV, HSE06 missed the measured gap by 0.3 eV on average, and was up to about 1 eV too narrow in ionic ones."}, "notes": ["Coordinates of k are in the reciprocal axes of the conventional cell."], "structure": {"cell": {"a": 5.933, "c": 27.562}, "sites": [["Cs", "6c", 0, 0, 0.2074], ["Rb", "6c", 0, 0, 0.3688], ["Be", "3a", 0, 0, 0], ["As", "6c", 0, 0, 0.075]], "relaxed_in": "r²SCAN+rVV10", "starting_structure": "a calculated one from the Open Quantum Materials Database"}, "values": {"band_gap_eV": 1.42, "gap_type": "indirect", "valence_top_at": "zone-boundary point k = (0.5, 0, 0.5)", "conduction_bottom_at": "Γ", "least_direct_gap_eV": 1.63, "least_direct_gap_at": "Γ", "band_gap_with_spin_orbit_eV": 1.42}, "ground_state": {"method": "r²SCAN+rVV10", "program": "dft", "energy_above_hull_meV_per_atom": 2, "band_gap_eV": 1.06, "magnetic_order": "none"}, "notes_on_the_results": {"notes": ["Spin–orbit coupling doesn't change the gap in r²SCAN on this structure, and so is taken not to change HSE06's."]}, "run_times": {"this_property": ["HSE06 single point with band energies (7 atoms, 64 k-points, bands at 2 k-points): 25 s on 16 vCPUs (Intel Xeon).", "r²SCAN single point, 2 runs (7 atoms): 4 s (32 k-points) and 11 s (196 k-points) on 4 vCPUs (AMD EPYC).", "r²SCAN single point with band energies, 2 runs (7 atoms, 32 k-points): 5 s (bands at 19 k-points) and 11 s (bands at 40 k-points) on 4 vCPUs (AMD EPYC).", "r²SCAN+SOC single point with band energies (7 atoms, 32 k-points, with a search for the band edges over many further k-points): 7 s on 16 vCPUs (AMD EPYC).", "Together these used 11 vCPU-minutes.", "Of these, the runs added for a study of the band edges with spin–orbit coupling (methods run: r²SCAN, r²SCAN+SOC) used 3.9 vCPU-minutes.", "A calculation may also rest on runs that weren't added for it."]}}